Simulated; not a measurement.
{"title": "Br* + H* → HBr(g), at the two atoms of the upper terrace's last dimer (Ge–Br and Ge–H) on otherwise H-covered Si(001)-2×1 with rebonded SB steps", "sort": "recombinative desorption", "process": "epitaxy on Si from the vapour, or its doping, pretreatment or contamination", "equation": "Br* + H* → HBr(g)", "surface": "H-covered Si(001)-2×1 with rebonded SB steps: a strip of the top layer, three dimers long, that repeats every eight surface spacings. The steps cross its dimer rows, and the lower terrace's first atoms are bonded to their edges. Each dangling bond bears H, except at the reacting site. The site is the two atoms of the upper terrace's last dimer (Ge and Ge), of which the first bears Br and the second H. In the equation, * marks a group on the surface.", "series": [{"series": "recombinative desorption, as the reaction changes (crystal: Si; face: (001)-2×1 with rebonded SB steps; cover of the other sites: H; site: the two atoms of the upper terrace's last dimer; site's atoms: Ge and Ge)", "what_changes": "the reaction", "here": "Br* + H* → HBr(g), at the two atoms of the upper terrace's last dimer (Ge–Br and Ge–H)"}, {"series": "recombinative desorption, as the site changes (reaction: Br* + H* → HBr(g); crystal: Si; face: (001)-2×1 with rebonded SB steps; cover of the other sites: H; site's atoms: Ge and Ge)", "what_changes": "the site", "here": "at the two atoms of the upper terrace's last dimer (Ge–Br and Ge–H)"}, {"series": "recombinative desorption, as the site's atoms change (reaction: Br* + H* → HBr(g); crystal: Si; face: (001)-2×1 with rebonded SB steps; cover of the other sites: H; site: the two atoms of the upper terrace's last dimer)", "what_changes": "the site's atoms", "here": "at the two atoms of the upper terrace's last dimer (Ge–Br and Ge–H)"}, {"series": "recombinative desorption, as the cover of the other sites changes (reaction: Br* + H* → HBr(g); crystal: Si; face: (001)-2×1 with rebonded SB steps; at the two atoms of the upper terrace's last dimer (Ge–Br and Ge–H))", "what_changes": "the cover of the other sites", "here": "H"}], "method": {"slab": "The slab has 7 atomic layers, and was built at the bulk's r²SCAN+rVV10 lattice constants. Its lowest two layers are held, as is the underside's ending of H. The top's reconstruction and cover were chosen, and weren't tested against others. For this record DFT relaxed all but the 128 held atoms of the slab's 296 (Ge₂Si₂₀₂H₉₁Br), in a periodic cell of 15.37 by 30.75 Å at 90° (4.73 nm²) that is 25 Å high.", "dft": "Plane-wave PAW DFT in our DFT code, with a cutoff of 510 eV (around which the plane waves fade out), the single k-point (0.25, 0.25), Gaussian smearing of 0.02 eV and a dipole correction. Each gas is one molecule in a box, at the same cutoff. Structures were converged on r²SCAN+rVV10's own forces, to 0.03 eV/Å unless a doubt says otherwise, by our optimiser, in which a learned potential only chooses the next point. Each energy is then a single point with a search for lower electronic states, magnetic ones included. The values in HSE06-D3(BJ), rev-vdW-DF2 and RPBE are such single points on r²SCAN+rVV10's structures, and not those methods' own minima or saddles. RPBE has no dispersion term, so can put a state that dispersion binds, as it does a large adsorbed molecule, far too high.", "search": "Paths were searched with the potential PET-MAD (PET-MAD-S 1.6, learned from r²SCAN without spin), with D3(BJ) added. From 3 choices of reacting atoms it relaxed 189 poses with the bonds half made, tried to climb from 3 of them to saddles, and drove the bonds from 20 other starts, and found 20 paths, repeats included. 2 of the lowest paths were then tried in DFT. The record gives one that runs downhill from the gas if there is one, and otherwise the lowest, preferring those without side reactions. Each saddle has a negative curvature in DFT, and was followed down on both sides. A lower path, or another reaction altogether, may exist.", "clusters": "A value “on a cluster” is the slab's in HSE06-D3(BJ), plus the named method's less HSE06-D3(BJ)'s on H13BrGe2Si7, which is cut from each structure around the reacting atoms, with H on its 12 cut bonds. A gas is its own cluster. Those runs are our DFT code's, all-electron and scalar-relativistic, with the functionals in x2c-TZVPPall with added diffuse functions, and with no counterpoise correction. CCSD(T) is on restricted Hartree–Fock orbitals, with a frozen core and frozen natural orbitals, in x2c-TZVPPall, and MP2 adds the step to x2c-QZVPPall with diffuse functions, without extrapolating. Whatever the cluster leaves out, such as most of a molecule's binding by dispersion, stays the hybrid's. As a test of the cut, the change from r²SCAN+rVV10 to HSE06-D3(BJ) in the barrier differs by 0.01 eV between cluster and slab, or 1% of that value.", "zero_point_terms": "They are harmonic, from the vibrations of 8 atoms at and around the reacting bonds, with all the others held. Each is for r²SCAN+rVV10's own states, and needn't suit a method whose value is between others."}, "known_errors": ["This sort of step missed our check against measurements. Against 6 measured barriers to the desorption of H₂ from Si, Ge and diamond, and of HCl and HBr from Ge, with zero-point terms added and the lowest of our mechanisms for each, r²SCAN+rVV10 was off by 0.33 eV on average (15% of their mean size), and too high in 4. On the same structures the error was 0.34 eV (15%) in HSE06-D3(BJ), 0.43 eV (19%) in rev-vdW-DF2, 0.49 eV (21%) in RPBE. Of 8 differences over 0.3 eV between those cases, r²SCAN+rVV10 had the right sign in 8, and was off by 0.63 eV (39%) on average. Most of the references rest on desorption peaks with an assumed prefactor, and are uncertain by about 15%. The largest misses, on diamond, are each for one mechanism. ", "In 94 random steps of this kind, a second search with two to four times the tries found a path more than 0.1 eV lower, or one with no barrier, in 6, where barriers averaged 1.0 eV. Six slower ones hadn't ended, and neither search can find a mechanism that wasn't among its routes.", "On our structures, mostly of non-metals, VASP's single points repeated 133 of r²SCAN+rVV10's barriers to 0.008 eV on average (1% of their mean size), and 159 reaction energies to 0.012 eV (1%). A finer k-mesh moved such values by under 0.01 eV on average (under 1%), and by 0.17 eV at most.", "Energies are electronic ones, extrapolated to no smearing, with no zero-point, thermal or entropy terms and no spin–orbit coupling. They hold for this slab and coverage, and the slab's size wasn't varied for this case."], "doubts": ["Some of these results are doubtful; see the notes after them."], "reacting_bonds": {"site_and_mechanism": "the two groups join and leave", "bonds_to_form": ["Br296–H295"], "bonds_to_break": ["Ge4–H295"], "pairs_that_the_search_drew_together": ["Ge3–H295"], "bonds_free_to_break_or_stay": ["Ge3–Br296"]}, "outcome": "One saddle was found on the path. The path's largest rise is from the surface before the step to the products apart.", "values": [{"quantity": "barrier", "definition": "The energy of the saddle less that of the surface before the step.", "eV": {"r²SCAN+rVV10": 2.07, "CCSD(T) on a cluster": 2.03, "HSE06-D3(BJ)": 2.02, "rev-vdW-DF2": 1.74, "RPBE": 1.73, "ωB97M-V on a cluster": 2.07}, "agreement": "The slab's 3 methods with dispersion span 0.33 eV, or 16% of r²SCAN+rVV10's value.", "zero_point_term_to_add_eV": {"r²SCAN+rVV10": -0.05}}, {"quantity": "reverse barrier", "definition": "The energy of the saddle less that of the path's end.", "eV": {"r²SCAN+rVV10": 0.01, "CCSD(T) on a cluster": 0.02, "HSE06-D3(BJ)": 0.02, "rev-vdW-DF2": 0.03, "RPBE": 0.0, "ωB97M-V on a cluster": 0.02}, "agreement": "The slab's 3 methods with dispersion span 0.02 eV.", "zero_point_term_to_add_eV": {"r²SCAN+rVV10": -0.01}}, {"quantity": "largest rise", "definition": "Each method's own largest rise from one state to a later one, between the reactants and the products, among the states that it calculated. In r²SCAN+rVV10 it's from the surface before the step to the products apart.", "eV": {"r²SCAN+rVV10": 2.35, "CCSD(T) on a cluster": 2.29, "HSE06-D3(BJ)": 2.36, "rev-vdW-DF2": 2.02, "RPBE": 1.73, "ωB97M-V on a cluster": 2.43}, "agreement": "The slab's 3 methods with dispersion span 0.34 eV, or 14% of r²SCAN+rVV10's value.", "zero_point_term_to_add_eV": {"r²SCAN+rVV10": -0.07}}, {"quantity": "reaction energy", "definition": "The energy of the products apart less that of the surface before the step. It's negative where the step releases energy. The surface after is the lowest of 3 relaxed forms.", "eV": {"r²SCAN+rVV10": 2.35, "CCSD(T) on a cluster": 2.29, "HSE06-D3(BJ)": 2.36, "rev-vdW-DF2": 2.02, "RPBE": 1.73, "ωB97M-V on a cluster": 2.43}, "agreement": "The slab's 3 methods with dispersion agree on the sign, and span 0.34 eV, or 14% of r²SCAN+rVV10's value. RPBE, without dispersion, has the same sign as r²SCAN+rVV10.", "zero_point_term_to_add_eV": {"r²SCAN+rVV10": -0.07}}, {"quantity": "reaction energy before anything leaves", "definition": "The energy of the path's end less that of the surface before the step.", "eV": {"r²SCAN+rVV10": 2.05, "CCSD(T) on a cluster": 2.01, "HSE06-D3(BJ)": 2.0, "rev-vdW-DF2": 1.72, "RPBE": 1.73, "ωB97M-V on a cluster": 2.05}, "agreement": "The slab's 3 methods with dispersion agree on the sign, and span 0.33 eV, or 16% of r²SCAN+rVV10's value. RPBE, without dispersion, has the same sign as r²SCAN+rVV10.", "zero_point_term_to_add_eV": {"r²SCAN+rVV10": -0.04}}, {"quantity": "desorption energy of what leaves", "definition": "The energy of the products apart less that of the path's end. It includes the surface's relaxation afterwards, and no barrier to it was searched for.", "eV": {"r²SCAN+rVV10": 0.3, "CCSD(T) on a cluster": 0.28, "HSE06-D3(BJ)": 0.37, "rev-vdW-DF2": 0.31, "RPBE": 0.0, "ωB97M-V on a cluster": 0.38}, "agreement": "The slab's 3 methods with dispersion agree on the sign, and span 0.07 eV, or 23% of r²SCAN+rVV10's value.", "zero_point_term_to_add_eV": {"r²SCAN+rVV10": -0.03}}], "rate_constants": {"about": "log₁₀ of rates in s⁻¹ over one saddle at one site, by harmonic transition-state theory. Each takes its method's energies, and r²SCAN+rVV10's quantum vibrations of the atoms that the zero-point terms cover, with those under 50 cm⁻¹ raised to that. The spread is that of the methods with dispersion. It isn't the whole error, since tunnelling, other paths, anharmonic motion and the other atoms' entropy are left out. None is given where a barrier is too low for the theory, or from a molecule that the method binds by under 3kT. They haven't been checked against measurements, and aren't rates of growth or etching.", "tables": [{"of": "From the surface before the step over the saddle. The products lie above this saddle, so the whole step can be far slower.", "rates": [{"celsius": 400, "log10_per_second": {"r²SCAN+rVV10": -1.1, "CCSD(T) on a cluster": -0.8, "HSE06-D3(BJ)": -0.7, "rev-vdW-DF2": 1.4, "RPBE": 1.5, "ωB97M-V on a cluster": -1.1}, "spread_in_decades": 2.5}, {"celsius": 600, "log10_per_second": {"r²SCAN+rVV10": 2.5, "CCSD(T) on a cluster": 2.7, "HSE06-D3(BJ)": 2.8, "rev-vdW-DF2": 4.4, "RPBE": 4.5, "ωB97M-V on a cluster": 2.5}, "spread_in_decades": 1.9}, {"celsius": 800, "log10_per_second": {"r²SCAN+rVV10": 4.8, "CCSD(T) on a cluster": 4.9, "HSE06-D3(BJ)": 5.0, "rev-vdW-DF2": 6.3, "RPBE": 6.3, "ωB97M-V on a cluster": 4.7}, "spread_in_decades": 1.6}, {"celsius": 1000, "log10_per_second": {"r²SCAN+rVV10": 6.3, "CCSD(T) on a cluster": 6.4, "HSE06-D3(BJ)": 6.5, "rev-vdW-DF2": 7.6, "RPBE": 7.6, "ωB97M-V on a cluster": 6.3}, "spread_in_decades": 1.3}]}]}, "notes": ["HSE06-D3(BJ)'s values, and those on a cluster that build on them, are less sure, since the program warned of the saddle and the path's end (dispersion reference change)."], "states": {"about": "All of these are r²SCAN+rVV10's, unless a key names another method. An atom's number is its place in the cell, and a bonded neighbour is any atom within about 1.3 times the sum of the covalent radii, which at a saddle can be a mere contact. Energies count from the surface before the step, with any arriving gas far away. An imaginary wavenumber is from DFT's curvature along a direction that the optimiser's model gave, so its size is a lower limit. Stiff vibrations are the harmonic ones above 1300 cm⁻¹, of the atoms around the reacting bonds alone. Bader's charges are left out where their basins were doubtful, and on a slab with covalent bonds between like atoms, where their signs can mislead. Löwdin's are on another scale, and are too positive by the electrons that their orbitals miss, as their mean shows. A slab's gap and edges are those of the whole thin slab at its k-points, surface states and underside included, so they aren't the material's own. Those points omit Γ, so they can overstate even the slab's gap, and serve only to compare states. Where a molecule has no bound empty level, its LUMO is a state of its box. The dipole is the whole cell's, and is positive where its positive end is on top.", "in_order": [{"state": "the surface before the step", "is": "a minimum", "energy_eV": 0.0, "lengths_Å": {"Br296–H295": 3.86, "Ge4–H295": 1.54, "Ge3–H295": 3.34, "Ge3–Br296": 2.35}, "stiff_vibrations_per_cm": [2060], "bonded_neighbours_Å": {"Ge3": "Br296 2.35, Si27 2.48, Si31 2.50, Ge4 2.52", "Ge4": "H295 1.54, Si28 2.48, Si32 2.49, Ge3 2.52", "H295": "Ge4 1.54", "Br296": "Ge3 2.35"}, "loewdin_charges_e": {"Ge3": 0.21, "Ge4": 0.06, "H295": -0.01, "Br296": -0.23, "mean of all atoms": 0.04}, "gap_eV": {"r²SCAN+rVV10": 1.43, "HSE06-D3(BJ)": 1.86}, "band_edges_from_the_vacuum_eV": {"r²SCAN+rVV10": {"highest_filled": -5.38, "lowest_empty": -3.95}, "HSE06-D3(BJ)": {"highest_filled": -5.62, "lowest_empty": -3.76}}, "dipole_e_Å": 0.2}, {"state": "the path's start", "is": "a minimum", "energy_eV": 0.0, "lengths_Å": {"Br296–H295": 3.86, "Ge4–H295": 1.54, "Ge3–H295": 3.34, "Ge3–Br296": 2.35}}, {"state": "the saddle", "is": "a saddle", "energy_eV": 2.07, "lengths_Å": {"Br296–H295": 1.42, "Ge4–H295": 3.97, "Ge3–H295": 3.3, "Ge3–Br296": 3.04}, "angles_deg": {"Ge4–H295–Br296": 94, "Ge3–Br296–H295": 88}, "imaginary_wavenumber_per_cm": 107, "stiff_vibrations_per_cm": [2591], "bonded_neighbours_Å": {"Ge3": "Si27 2.46, Si31 2.51, Ge4 2.52", "Ge4": "Ge3 2.52, Si28 2.57, Si32 2.58", "H295": "Br296 1.42", "Br296": "H295 1.42"}, "loewdin_charges_e": {"Ge3": 0.15, "Ge4": -0.17, "H295": 0.22, "Br296": 0.01, "mean of all atoms": 0.04}, "gap_eV": {"r²SCAN+rVV10": 1.11, "HSE06-D3(BJ)": 1.48}, "dipole_e_Å": 0.66}, {"state": "the path's end", "is": "a minimum", "energy_eV": 2.05, "lengths_Å": {"Br296–H295": 1.43, "Ge4–H295": 4.45, "Ge3–H295": 3.31, "Ge3–Br296": 3.06}, "stiff_vibrations_per_cm": [2486], "bonded_neighbours_Å": {"Ge3": "Si27 2.47, Si31 2.51, Ge4 2.52", "Ge4": "Ge3 2.52, Si28 2.57, Si32 2.58", "H295": "Br296 1.43", "Br296": "H295 1.43"}, "loewdin_charges_e": {"Ge3": 0.16, "Ge4": -0.15, "H295": 0.21, "Br296": -0.01, "mean of all atoms": 0.04}, "gap_eV": {"r²SCAN+rVV10": 1.1, "HSE06-D3(BJ)": 1.47}, "dipole_e_Å": 0.57}, {"state": "the surface after the step", "is": "a minimum", "bonded_neighbours_Å": {"Ge3": "Ge4 2.47, Si27 2.56, Si31 2.57", "Ge4": "Si28 2.45, Si32 2.50, Ge3 2.47"}, "loewdin_charges_e": {"Ge3": -0.14, "Ge4": 0.16, "mean of all atoms": 0.04}, "gap_eV": {"r²SCAN+rVV10": 0.93, "HSE06-D3(BJ)": 1.29}, "band_edges_from_the_vacuum_eV": {"r²SCAN+rVV10": {"highest_filled": -5.04, "lowest_empty": -4.11}, "HSE06-D3(BJ)": {"highest_filled": -5.2, "lowest_empty": -3.92}}, "dipole_e_Å": 0.41}, {"state": "the leaving gas", "is": "a molecule of HBr", "lengths_Å": {"Br296–H295": 1.42}, "stiff_vibrations_per_cm": [2637], "bonded_neighbours_Å": {"H295": "Br296 1.42", "Br296": "H295 1.42"}, "loewdin_charges_e": {"H295": 0.22, "Br296": -0.14, "mean of all atoms": 0.04}, "homo_lumo_gap_eV": {"r²SCAN+rVV10": 6.8, "HSE06-D3(BJ)": 7.32}}]}, "structures": {"about": "Positions in Å of the reacting groups and the atoms that hold them, with the vacuum along +z. The slab is periodic in its plane, so two bonded atoms may be printed a cell apart. The minima and saddles are r²SCAN+rVV10's.", "the path's start": "Ge3 8.37 15.07 14.89; Ge4 10.88 15.07 14.95; Si27 7.73 13.08 13.55; Si28 11.48 13.10 13.57; Si31 7.79 17.24 13.79; Si32 11.43 17.22 13.81; H295 11.34 15.07 16.42; Br296 7.53 15.12 17.09", "the saddle": "Ge3 8.64 15.05 14.63; Ge4 11.06 15.05 15.31; Si27 7.71 13.04 13.55; Si28 11.49 13.15 13.64; Si31 7.80 17.25 13.76; Si32 11.43 17.14 13.84; H295 8.12 16.53 17.54; Br296 7.26 15.42 17.32", "the path's end": "Ge3 8.64 15.06 14.64; Ge4 11.07 15.05 15.32; Si27 7.71 13.04 13.56; Si28 11.49 13.15 13.64; Si31 7.80 17.24 13.73; Si32 11.43 17.13 13.84; H295 7.48 17.11 16.96; Br296 7.27 15.74 17.29"}, "notes_on_the_results": {"doubts": ["Another proposed path, which might be lower, came to nothing in DFT. The path has a hump, at which no saddle was found.", "At the saddle none of the step's own bonds is clearly forming or breaking: each is either well beyond a bond's length or little changed by the unstable mode, in which H295 moves most. So it's either a very loose saddle or that of another motion on the way, such as a group's turning. Values that rest on it are this path's, and a better path may lie lower."]}, "run_times": ["relaxations with the learned potential PET-MAD and D3(BJ) (296 atoms): 46 s on 8 vCPUs (Intel Xeon).", "search for the step's paths with the learned potential PET-MAD and D3(BJ) (296 atoms): 4,956 s on 16 vCPUs (AMD EPYC).", "r²SCAN+rVV10 relaxation in our DFT code, with the learned potential PET-MAD choosing the steps, 4 runs (294 to 296 atoms): 175 to 631 s each on 16 vCPUs (AMD EPYC, Intel Xeon).", "a run of our DFT code that needed more memory, 7 runs (294 to 296 atoms): 183 to 377 s each on 16 vCPUs (AMD EPYC, Intel Xeon).", "r²SCAN+rVV10 single point in our DFT code, with a search for lower electronic states, 8 runs (294 to 296 atoms): 211 to 1,229 s each on 32 vCPUs (AMD EPYC, AMD EPYC 9755, Intel Xeon).", "r²SCAN+rVV10 search for saddles and their ends in our DFT code, with the learned potential PET-MAD choosing the steps (296 atoms): 21,607 s on 32 vCPUs (AMD EPYC).", "r²SCAN+rVV10 relaxation of a molecule in our DFT code, with the learned potential PET-MAD choosing the steps (2 atoms): 49 s on 8 vCPUs (Intel Xeon).", "r²SCAN+rVV10 single point of a molecule in our DFT code, with a search for lower electronic states (2 atoms): 49 s on 8 vCPUs (Intel Xeon).", "rev-vdW-DF2 single point of a molecule in our DFT code, with a search for lower electronic states (2 atoms): 16 s on 8 vCPUs (Intel Xeon).", "RPBE single point of a molecule in our DFT code, with a search for lower electronic states (2 atoms): 16 s on 8 vCPUs (Intel Xeon).", "HSE06-D3(BJ) single point of a molecule in our DFT code, with a search for lower electronic states (2 atoms): 17 s on 8 vCPUs (Intel Xeon).", "rev-vdW-DF2 single point in our DFT code, with a search for lower electronic states (296 atoms): 135 s on 32 vCPUs (AMD EPYC).", "RPBE single point in our DFT code, with a search for lower electronic states (296 atoms): 276 s on 16 vCPUs (Intel Xeon).", "HSE06-D3(BJ) single point in our DFT code, with a search for lower electronic states (296 atoms): 50 s on one H100.", "rev-vdW-DF2 single points on 3 structures in our DFT code, with a search for lower electronic states (296 atoms): 1,312 s on 32 vCPUs (Intel Xeon).", "RPBE single points on 3 structures in our DFT code, with a search for lower electronic states (296 atoms): 1,807 s on 16 vCPUs (Intel Xeon).", "HSE06-D3(BJ) single points on 3 structures in our DFT code, with a search for lower electronic states (296 atoms): 145 s on one H100.", "r²SCAN+rVV10 force constants by finite differences in our DFT code, 4 runs (294 to 296 atoms): 1,589 to 2,285 s each on 16 vCPUs (AMD EPYC, Intel Xeon).", "r²SCAN+rVV10 force constants by finite differences in our DFT code (2 atoms): 32 s on 8 vCPUs (Intel Xeon).", "single points of a molecule or a capped cluster in HSE06-D3(BJ), ωB97M-V, r²SCAN+rVV10, in a triple-zeta basis, in our DFT code, 5 runs (2 to 23 atoms): 4 to 109 s each on 8 vCPUs (AMD EPYC, Intel Xeon).", "CCSD(T) of a molecule or a capped cluster in a triple-zeta basis, with MP2 in a quadruple-zeta one, in our DFT code, 4 runs (21 to 23 atoms): 157 to 366 s each on 32 vCPUs (AMD EPYC, Intel Xeon).", "CCSD(T) of a molecule or a capped cluster in a triple-zeta basis, with MP2 in a quadruple-zeta one, in our DFT code (2 atoms): 4 s on 8 vCPUs (AMD EPYC)."]}